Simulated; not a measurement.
{"formula": "AgCd3Zr3F20", "space_group": "P6_3/m", "property": "effective masses", "method": {"name": "r²SCAN without spin–orbit coupling or phonons, as the bare bands' conductivity masses, averaged over each edge's carriers at 300 K", "program": "The DFT code and BoltzTraP2 26.3.1", "known_error": "We have no test on magnets, whose masses depend strongly on the functional."}, "notes": ["A carrier's mass is the harmonic mean over directions.", "The distance to the next band is the least at one k-point, among the states within 0.1 eV of the edge.", "The moments are held in their order, which a real crystal may have lost at 300 K. Another order, even of nearly the same energy, can halve or double a heavy mass.", "Values are capped at 50 mₑ. A heavier mass is only rough, and the interpolation's noise can make it far too light.", "The remaining notes are on the crystal's structure and ground state.", "r²SCAN can choose the wrong magnetic order, or give one to a crystal that really has none."], "caution": "Some of these results are doubtful; see the notes after them.", "structure": {"cell": {"a": 10.575, "c": 8.386}, "sites": [["Ag", "2a", 0, 0, 0.25], ["Cd", "6h", 0.1637, 0.4339, 0.25], ["Zr", "6h", 0.4146, 0.2774, 0.25], ["F", "2b", 0, 0, 0], ["F", "2c", "1/3", "2/3", 0.25], ["F", "6h", 0.0356, 0.8013, 0.25], ["F", "6h", 0.0606, 0.5873, 0.25], ["F", "6h", 0.2797, 0.0551, 0.25], ["F", "6h", 0.5499, 0.1835, 0.25], ["F", "12i", 0.1443, 0.4246, 0.5118]], "relaxed_in": "r²SCAN", "starting_structure": "a measured one from the Crystallography Open Database"}, "values": {"electron_mass_mₑ": 1.1, "electron_masses_by_direction_mₑ": {"in the ab plane": "over 50", "along c": 0.37}, "electron_density_of_states_mass_mₑ": 4.6, "effective_density_of_conduction_states_at_300_K_per_cm3": 2.5e+20, "conduction_bottom_at": "A", "distance_to_the_next_conduction_band_of_its_spin_eV": 4.55, "hole_mass_mₑ": 0.62, "hole_masses_by_direction_mₑ": {"in the ab plane": "over 50", "along c": 0.21}, "hole_density_of_states_mass_mₑ": 4.1, "effective_density_of_valence_states_at_300_K_per_cm3": 2.1e+20, "valence_top_at": "H", "distance_to_the_next_valence_band_of_its_spin_eV": 0.17}, "ground_state": {"method": "r²SCAN", "program": "dft", "energy_above_hull_meV_per_atom": 14, "magnetic_order": "antiferromagnetic"}, "notes_on_the_results": {"notes": ["Electrons, whose edge lies at A: 1700 mₑ in the ab plane and 0.37 along c, with a harmonic mean of 1.11. Their density-of-states mass, with all bands and valleys, is 4.59 mₑ. At the edge's own wavevector, the next band of its spin lies 4.85 eV higher. Among the states within 0.1 eV of the edge, that vertical distance falls to about 4.55 eV.", "The valence band comes within 0.02 eV of its top at A too.", "Holes, whose edge lies at H: over 21000 mₑ in the ab plane and 0.21 along c, with a harmonic mean of 0.62. Their band comes within 0.02 eV of that edge at A, where the gap counts as direct. Their density-of-states mass, with all bands and valleys, is 4.14 mₑ. At the edge's own wavevector, the next band of its spin lies 0.28 eV lower. Among the states within 0.1 eV of the edge, that vertical distance falls to about 0.17 eV.", "The gap of these bands, 0.95 eV, is well under HSE06's, 2.85, so a light band's mass is probably too light.", "The remaining notes are on the crystal's structure and ground state.", "Without a U, the gap in r²SCAN of a compound with moments on an open d shell can be several times too narrow."]}, "run_times": {"this_property": ["r²SCAN single point with band energies, 11 runs (54 atoms, 80 k-points, spin-polarised): from 98 s (bands at 2 k-points) to 12 min (bands at 160 k-points) on 16 vCPUs (Intel Xeon), summing to 80 min.", "BoltzTraP2, band interpolation and Boltzmann transport (54 atoms, 10 bands, 547 irreducible k-points): 9 s on 4 vCPUs (AMD EPYC).", "Together these used 21 vCPU-hours."]}}